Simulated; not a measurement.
{"formula": "K2NaCaCl5", "space_group": "Cmc2_1", "property": "orbital make-up of the electronic states", "method": {"name": "r²SCAN+rVV10, with Löwdin's projections of the states", "program": "our DFT code", "known_error": "In our tests on 61 crystals, our DFT code and VASP agreed within 0.05 eV on a centre and 1 point on a share nine times in ten, but another choice of orbitals often changes a share by 10 to 60% of itself, and typically moves a centre by 0.1 eV, or by 0.3 for an early metal's d and 0.7 for a metal's p."}, "notes": ["Our DFT code projects the states on free atoms' orbitals, made orthogonal by Löwdin's method, and our own script averages over energy, so counts and shares are approximate.", "A shell's centre is the mean energy of the middle 80% of its filled states, over all its element's atoms, and its marks are the means around their 10% and 90% points. Its count includes its share of the bonds, so a formally empty shell has one too.", "Energies are from the valence-band top, and states are counted down to −17 eV. A shell may have gaps between its marks, so its centre is a mean and needn't be a level. Weight in a distant band can pull a mark far out, and the centre too.", "The shares of the highest filled and the lowest empty state are means over any states that are degenerate with them. Those within 0.3 eV can differ, since a flatter band nearby can outweigh that state.", "The empty d shell of Ca is projected on for the shares, and not for the counts.", "The d shell of Ca is wide enough to take in part of the neighbours' states, so its weight in the filled states can be too high.", "The remaining notes are on the crystal's structure and ground state.", "The gap of a halide in r²SCAN+rVV10 is typically 25 to 35% too narrow, by our tests."], "caution": "Some of these results are doubtful; see the notes after them.", "structure": {"cell": {"a": 4.169, "b": 17.522, "c": 13.444}, "sites": [["K", "4a", 0, 0.0945, 0], ["K", "4a", 0, 0.1333, 0.3762], ["Na", "4a", 0, 0.4694, 0.2165], ["Ca", "4a", 0, 0.218, 0.6543], ["Cl", "4a", 0, 0.0682, 0.6113], ["Cl", "4a", 0, 0.2705, 0.017], ["Cl", "4a", 0, 0.3051, 0.2858], ["Cl", "4a", 0, 0.371, 0.6787], ["Cl", "4a", 0, 0.4948, 0.9018]], "relaxed_in": "r²SCAN+rVV10", "starting_structure": "a calculated one from the Alexandria database"}, "values": {"filled_shells": {"K 3p": {"electrons_per_atom": 6.0, "centre_eV": -11.12, "lower_mark_eV": -11.2, "upper_mark_eV": -11.0}, "Cl 3p": {"electrons_per_atom": 5.8, "centre_eV": -1.02, "lower_mark_eV": -1.9, "upper_mark_eV": -0.2}}, "shares_within_0.3_eV_of_the_valence_band_top_percent": {"Cl 3p": 98, "the rest": 2}, "shares_within_0.3_eV_of_the_conduction_band_bottom_percent": {"Ca 3d": 51, "Cl 3p": 2, "the rest": 47}, "shares_of_the_highest_filled_state_percent": {"Cl 3p": 99, "the rest": 1}, "shares_of_the_lowest_empty_state_percent": {"Ca 3d": 9, "the rest": 90}}, "ground_state": {"method": "r²SCAN+rVV10", "program": "our DFT code", "energy_above_hull_meV_per_atom": 36, "magnetic_order": "none"}, "notes_on_the_results": {"notes": ["The highest energy at which K 3p holds most of the states is −10.86 eV, and the next band begins 8.60 eV above that.", "The rest of the states lies in shells that aren't named, such as most elements' outer s, or in no orbital, as between the atoms. At the conduction-band bottom it is so large that the named shells are a poor description. Most metals' empty p shells aren't projected on, so their neighbours' counts and shares take in part of that weight.", "The remaining notes are on the crystal's structure and ground state.", "The crystal's relaxation moved far from the starting structure."]}, "run_times": {"this_property": ["Our DFT code, r²SCAN+rVV10 single point with density of states, 2 runs (18 atoms, 108 k-points, 980-point k-mesh for the density of states): 2.7 to 3.0 min each on 16 vCPUs (Intel Xeon).", "Of these, the runs added for the analysis of the shells (methods run: r²SCAN+rVV10) used 48 vCPU-minutes.", "Of these, the runs added for the analysis of the band edges (methods run: r²SCAN+rVV10) used 43 vCPU-minutes.", "A calculation may also rest on runs that weren't added for it."]}}